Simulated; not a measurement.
{"formula": "Y3CoNi", "space_group": "C2/m", "property": "Bader charges", "method": {"name": "r²SCAN, with Bader's analysis of the density", "program": "our DFT code", "known_error": "In our tests on over 100 crystals, our DFT code's and VASP's mean charges of an element differed by 0.01 e in the median, and by about 0.3 e at most, in perchlorates, where our DFT code's match a calculation with all the electrons."}, "notes": ["Sites are numbered by element in the order of the structure's list, and are given only where an element's atoms differ by 0.05 e or more.", "A Bader charge is not an oxidation state: in a salt it's usually smaller, and in an alloy it also counts how the atoms share the space.", "Our own script averages the atoms' charges, and gives any maximum of the density on a bond between two like atoms of a non-metal or metalloid to those atoms.", "Electrons between the atoms, as in an electride, count as an atom's unless the density has a maximum there.", "The remaining notes are on the crystal's structure and ground state.", "r²SCAN puts the magnetic metals Cr, Fe and Co too low in energy beside many of their compounds, so one that has been made can seem unstable, most of all where that element is among its competing phases.", "r²SCAN can give a metal moments that are too large, or that the real one lacks, and can choose the wrong order."], "structure": {"cell": {"a": 13.293, "b": 3.707, "c": 9.646, "beta": 105.93}, "sites": [["Y", "4i", 0.099, 0, 0.1768], ["Y", "4i", 0.3561, 0, 0.1348], ["Y", "4i", 0.3682, 0, 0.5053], ["Co", "4i", 0.2399, 0, 0.7226], ["Ni", "4i", 0.0384, 0, 0.638]], "relaxed_in": "r²SCAN", "starting_structure": "a guess, made by putting other elements into another crystal's structure, and relaxing or resizing it with learned potentials"}, "values": {"mean_charges_e": {"Y": 1.17, "Co": -1.97, "Ni": -1.54}, "charges_of_unlike_sites_e": {"Y1": 0.86, "Y2": 1.2, "Y3": 1.44}, "mean_basin_volumes_Å3": {"Y": 20.8, "Co": 28.6, "Ni": 23.4}}, "ground_state": {"method": "r²SCAN", "program": "our DFT code", "energy_above_hull_meV_per_atom": 42, "magnetic_order": "antiferromagnetic"}, "run_times": {"this_property": ["Our DFT code, r²SCAN single point with Bader charges (20 atoms, 225 k-points, spin-polarised): 2.2 min on 16 vCPUs (AMD EPYC)."]}}